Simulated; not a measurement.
{"formula": "HfFeSi", "space_group": "Pnma", "property": "surface energy and work function", "of": {"face": "(1 0 0)", "terminations": ["Hf, with Hf at 0.44 Å beneath it as cut", "Fe, with Si at 0.68 Å beneath it as cut"]}, "method": {"name": "r²SCAN on a slab", "program": "dft", "known_error": "In our r²SCAN tests on four faces of Fe and Ni, work functions were 0.25 to 1.0 eV too low, and Fe's mean surface energy matched measurement; other magnets' are untested."}, "notes": ["The slab was started in the crystal's magnetic order, and no other was tried at the face.", "The surface stress is rough: in our test on one face of a metal, it went from 0.8 to 1.9 N/m with the mesh and the thickness.", "The moments are sizes, for each element's outermost atoms, however deep those lie. Each is within a sphere whose radius is about 0.4 of its atom's shortest bond, so a change in that bond at the face changes the value by that alone.", "The cut breaks 21.9 Hf–Fe (2.90 to 3.18 Å), 18.2 Hf–Si (2.68 to 2.74 Å), 7.3 Fe–Fe (2.65 Å), 7.3 Fe–Si (2.45 Å) and 7.3 Hf–Hf (3.45 Å) bonds per nm², for the two new faces together.", "The slab's two sides differ, so its energy and stress are their means, and any pair of numbers is in the order of the terminations.", "The slab is bare and stoichiometric. A learned potential (PET-OMat) chose its cut and starting positions, from which r²SCAN relaxed it, with its middle held. A reconstruction may have been missed, and no other thickness was tried.", "The values leave out spin–orbit coupling.", "The remaining notes are on the crystal's structure and ground state.", "r²SCAN can give a metal moments that are too large, or that the real one lacks, and can choose the wrong order."], "structure": {"cell": {"a": 6.523, "b": 3.618, "c": 7.575}, "sites": [["Hf", "4c", -0.0339, 0.25, 0.1757], ["Fe", "4c", 0.3687, 0.25, 0.9398], ["Si", "4c", 0.236, 0.25, 0.6265]], "relaxed_in": "r²SCAN", "starting_structure": "a calculated one from the Materials Project", "slab": {"atoms": 24, "thickness_A": 13.0, "surface_cell": {"a": 3.62, "b": 7.57, "gamma": 90.0}}}, "values": {"mean_surface_energy_J_per_m2": 2.76, "work_function_eV": [3.72, 4.41], "mean_tensile_surface_stress_averaged_over_directions_N_per_m": 1.9, "outer_atoms_move_out_from_slab_middle_A": [{"Hf": -0.15}, {"Fe": -0.3}], "moment_within_spheres_of_topmost_atoms_μB": [{"Fe": 2.17}, {"Fe": 2.59}], "their_moment_within_spheres_in_the_crystal_μB": [{"Fe": 2.25}, {"Fe": 2.25}]}, "ground_state": {"method": "r²SCAN", "program": "dft", "energy_above_hull_meV_per_atom": 0, "magnetic_order": "ferromagnetic"}, "notes_on_the_results": {"notes": ["Another cut of this face gives 2.91 J/m², as the mean of its two sides."]}, "run_times": {"this_property": ["The learned potential PET-OMat, first guess at the structure, which DFT may not use (12 atoms): 8 s on 4 vCPUs (AMD EPYC).", "The learned potential PET-OMat, screening and relaxations of candidate slabs, 3 runs (at most 96 atoms): from 31 s (1 face) to 3.3 min (13 faces) on 16 vCPUs, summing to 4.7 min.", "r²SCAN relaxation in a fixed cell, 4 runs (spin-polarised, cell with vacuum): from 1.7 min (24 atoms, 60 k-points, 6 steps) to 18 min (48 atoms, 30 k-points, 13 steps) on 16 vCPUs (AMD EPYC), summing to 25 min.", "r²SCAN single point, 8 runs (spin-polarised): from 35 s (12 atoms, 1,200 k-points) to 6.7 min (48 atoms, 60 k-points, cell with vacuum) on 16 vCPUs (AMD EPYC), summing to 17 min.", "Together these used 12 vCPU-hours.", "These runs were for 4 cuts of its faces together."]}}